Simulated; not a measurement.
{"formula": "Ti3Mn2Au", "space_group": "P4/mmm", "property": "electric field gradients and quadrupole couplings", "method": {"name": "r²SCAN", "program": "dft", "known_error": "These runs use the DFT code's usual PAW data, as the ground state did."}, "notes": ["The gradients are for atoms at rest. Vzz is the tensor's principal value of largest size. A coupling is the size of eQVzz/h, for the isotope's tabulated quadrupole moment Q (Stone, IAEA, INDC(NDS)-0833, 2021). A site's number counts its element's sites in the structure's order.", "Spin–orbit coupling is left out, which can move the gradients at and beside Au. In our tests it moved some heavy elements' by next to nothing, and Bi's in Bi₂Se₃ by over half.", "The gradients are those of the magnetic state, whose order, uneven filling of the orbitals or slight distortion can give a site a gradient or an asymmetry that the structure's symmetry forbids. Where it makes a site's atoms differ, the largest is given. An NQR line leaves out the hyperfine field of that order, which would split it.", "The remaining notes are on the crystal's structure and ground state.", "r²SCAN can give a metal moments that are too large, or that the real one lacks, and can choose the wrong order."], "caution": "Some of these results are doubtful; see the notes after them.", "values": {"sites": {"Ti1": {"Vzz_1e21_V_per_m2": 0.58, "asymmetry": 0.0, "isotope": "49Ti", "quadrupole_coupling_size_MHz": 3.47, "highest_NQR_line_MHz": 0.743}, "Ti2": {"Vzz_1e21_V_per_m2": 0.14, "asymmetry": 0.0, "isotope": "49Ti", "quadrupole_coupling_size_MHz": 0.842, "highest_NQR_line_MHz": 0.18}, "Mn": {"Vzz_1e21_V_per_m2": 0.72, "asymmetry": 0.0, "isotope": "55Mn", "quadrupole_coupling_size_MHz": 5.76, "highest_NQR_line_MHz": 1.73}, "Au": {"Vzz_1e21_V_per_m2": -16.2, "asymmetry": 0.0, "Vzz_axis": "along c", "isotope": "197Au", "quadrupole_coupling_size_MHz": 214, "highest_NQR_line_MHz": 107}}}, "structure": {"cell": {"a": 3.036, "c": 10.021}, "sites": [["Ti", "1a", 0, 0, 0], ["Ti", "2g", 0, 0, 0.313], ["Mn", "2h", 0.5, 0.5, 0.1548], ["Au", "1d", 0.5, 0.5, 0.5]], "relaxed_in": "r²SCAN", "starting_structure": "a calculated one from the Open Quantum Materials Database"}, "ground_state": {"method": "r²SCAN", "program": "dft", "energy_above_hull_meV_per_atom": null, "magnetic_order": "antiferromagnetic"}, "notes_on_the_results": {"notes": ["By Löwdin's projections in the DFT code, Au's d orbitals hold 9.59 electrons, and dxy + dx²−y² − (dxz + dyz)/2 − dz² is +0.02, with z along the axis of Vzz. These counts move charge from anions to cations, so they compare only between sites with like neighbours, and to about 0.03 electron. A positive imbalance makes Vzz more positive, but uneven p orbitals, which aren't counted, often outweigh it.", "The gradient at Au is less sure than the known error says. Those of linear gold(I) were 11 to 38% too small, and those of square-planar gold(III) up to 1.9 mm/s off, most of all where the measured one is near zero.", "At Ti1, Ti2 and Mn, a coarser mesh of k-points may change the gradient by up to a quarter, or by 0.04 × 10²¹ V/m² where it is small.", "The remaining notes are on the crystal's structure and ground state.", "We don't give the energy above the hull, which is in doubt."]}, "run_times": {"this_property": ["r²SCAN single point with electric field gradients (12 atoms, 1,024 k-points, spin-polarised): 3.4 min on 4 vCPUs (Intel Xeon).", "r²SCAN single point with electric field gradients on a coarser k-mesh as a check (12 atoms, 512 k-points, spin-polarised): 97 s on 4 vCPUs (Intel Xeon).", "r²SCAN single point (12 atoms, 512 k-points, spin-polarised): 32 s on 16 vCPUs (AMD EPYC).", "Together these used 28 vCPU-minutes."]}}